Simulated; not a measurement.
{"formula": "ScSi", "space_group": "Pnma", "property": "Bader charges", "method": {"name": "r²SCAN, with Bader's analysis of the density", "program": "our DFT code", "known_error": "In our tests on over 100 crystals, our DFT code's and VASP's mean charges of an element differed by 0.01 e in the median, and by about 0.3 e at most, in perchlorates, where our DFT code's match a calculation with all the electrons."}, "notes": ["A Bader charge is not an oxidation state: in a salt it's usually smaller, and in an alloy it also counts how the atoms share the space.", "Our own script averages the atoms' charges, and gives any maximum of the density on a bond between two like atoms of a non-metal or metalloid to those atoms.", "Electrons between the atoms, as in an electride, count as an atom's unless the density has a maximum there."], "structure": {"cell": {"a": 7.393, "b": 3.662, "c": 5.336}, "sites": [["Sc", "4c", 0.1803, 0.25, 0.1178], ["Si", "4c", 0.0396, 0.25, 0.6368]], "relaxed_in": "r²SCAN", "starting_structure": "a calculated one from the Alexandria database"}, "values": {"mean_charges_e": {"Sc": 1.46, "Si": -1.46}, "mean_basin_volumes_Å3": {"Sc": 11.8, "Si": 24.3}}, "ground_state": {"method": "r²SCAN", "program": "our DFT code", "energy_above_hull_meV_per_atom": 6, "magnetic_order": "none"}, "notes_on_the_results": {"notes": ["The remaining notes are on the crystal's structure and ground state.", "The crystal lies 6 meV per atom above another structure of this formula, one from the Materials Project in space group Cmcm."]}, "run_times": {"this_property": ["Our DFT code, r²SCAN single point with Bader charges (8 atoms, 600 k-points): 16 s on 4 vCPUs (AMD EPYC)."]}}